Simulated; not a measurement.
{"step": "Hf(MeCp)(CH3)* → Hf(MeCp)* + CH3*", "abbreviations": {"MeCp": "methylcyclopentadienyl, C6H7"}, "face": "HfSi(210)", "about": "Part of a network of reactions for the thermal atomic layer deposition of HfSi on itself. The slab was cut from the crystal at rev-vdW-DF2's lattice (a = 6.878, b = 3.778, c = 5.234 Å), and is 6.0 Å thick, with its lowest 42% of atoms held and Si outermost. In rev-vdW-DF2 it had the lowest surface energy of 39 endings of 9 low-index faces that aren't polar, each in its smallest cell, at chemical potentials midway between those of the film's equilibria with its two neighbouring solids. In rev-vdW-DF2's tests of this slab with Cl, CO and an adatom, a finer k-mesh than the energies' moved an energy of adsorption by up to 0.004 eV (0.2%), a wider cell (where the site was the same) by 0.009 eV (0.5%), and more held layers by 0.07 eV (4.1%), where the percentages are of those energies' mean size.", "method": "Plane-wave PAW DFT in our DFT code. rev-vdW-DF2 made the structures and vibrations, from starts that learned potentials proposed, and r²SCAN+rVV10, optB88-vdW and RPBE are single points on those structures. optB88-vdW is close kin to rev-vdW-DF2, so their agreement shows little, and RPBE has no dispersion, so it binds large fragments too weakly. A star marks what is adsorbed. Each fragment is alone in its cell on a clean face, where a film that grows is crowded and rough. Energies are electronic, with no zero-point energy unless they say so. The slab is Hf24Si24, with its lowest 20 atoms held, in a cell of 1.07 nm² by 25 Å, with a dipole correction. Its k-mesh is 2×2 shifted for structures and 3×3 for energies, which are extrapolated from a Gaussian smearing of 0.2 eV. Each energy had a search for lower electronic states. rev-vdW-DF2's also tested for a magnet, and the other methods have spin only where it found one. Wavenumbers are with the slab held still, so by the reduced mass the stretch of a bond to one of its atoms is too low, by up to about half where that atom is much the lighter. Reactants and products are each at their lowest found, and apart, from runs that aren't among those timed here. Atoms count as bonded within 1.22 times the sum of their covalent radii plus 0.1 Å, and hollows of different stacking aren't told apart.", "search": "The learned potential PET-MAD began 18 scans and 40 guesses with the bonds half made, and refined the lowest, which it also tried at 24 other places. Another learned potential climbed from 32 copies of the lowest tops. DFT tried 3 of the lowest paths, and a lower one may exist. Moves between sites and conformers are taken to be faster than the step. One calculator jumped between all these structures, which is the likely cause of any warning on its trajectory's energy.", "known_errors": ["Against 15 barriers of small molecules on Ru, Rh, Ir and NiAl, derived from measurements (three are those of functionals that match molecular beams, one of them RPBE), the mean absolute error was 0.41 eV (46% of the mean size) in rev-vdW-DF2, 0.50 (55%) in r²SCAN+rVV10, 0.35 (39%) in optB88-vdW and 0.16 (18%) in RPBE. On average rev-vdW-DF2 put the 7 from the gas 0.56 eV (77%) too low, the 5 splittings on the surface 0.29 eV (31%) too low and the 3 recombinations 0.28 eV (22%) too high. In rev-vdW-DF2, 29 differences between them of over 0.2 eV (0.87 on average) were 58% off, and 86% had the right sign. So rev-vdW-DF2 missed our pass mark (0.2 eV and 25%, with differences under 50% off and 85% right in sign). RPBE met it. Trends between faces are barely tested. No measured case had a halogen, a precursor or a large ligand, or was on Mo or a silicide.", "In all 26 whole reactions that were checked against tabulated enthalpies (of metal halides, carbonyls and RuO₄), all four methods put the way from the gaseous precursor to the film too far uphill, by a mean 1.6 to 1.9 eV a molecule (47% to 57% of the mean size). Their spread doesn't show this error, and how it's shared among the steps is unknown.", "A random 162 steps were searched again on PET-MAD alone, about three times as hard and from another seed. In rev-vdW-DF2 its top was over 0.1 eV lower (about 14% of a typical barrier) in 24, and that much higher in 11. Only 10 of the lower ones were converged saddles that lead to the products, and those were at most 0.5 eV lower.", "As a test of the program alone, VASP made r²SCAN+rVV10 single points on the same structures for 1099 steps of smaller fragments without spin. Its barriers differed from our DFT code's by a mean 0.004 eV (0.6% of their mean size), and by at most 0.03."], "outcome": "The top is a saddle that was converged on DFT's forces, with a negative curvature along its mode. DFT relaxations from its two sides gave the structures before and after it. Those could stop at 0.05 eV/Å, so either may be a shelf and no true minimum.", "top_above_the_reactants_eV": {"rev-vdW-DF2": 1.41, "r²SCAN+rVV10": 1.6, "optB88-vdW": 1.39, "RPBE": 1.38, "range": "0.22 eV, 15% of their mean size (0.21 eV without RPBE)"}, "reaction_energy_eV": {"rev-vdW-DF2": 0.99, "r²SCAN+rVV10": 1.12, "optB88-vdW": 1.05, "RPBE": 1.06, "range": "0.13 eV, 12% of their mean size (0.13 eV without RPBE)", "signs": "agree"}, "rates": {"about": "By transition-state theory, at kT/h over the highest in free energy of the top and the two sides, with no tunnelling, diffusion or count of equivalent paths. Where two fragments meet, a constant is per site, and is to be multiplied by both coverages. The adsorbate's atoms vibrate harmonically on a rigid slab, with imaginary modes and those under 50 cm⁻¹ raised to that, which understates the entropy of what is loosely bound.", "°C": [200, 300, 400], "forward": {"rev-vdW-DF2_zero_point_change_to_the_top_eV": -0.03, "rev-vdW-DF2_prefactor_over_the_top_at_300_°C_per_s": "1.0e+13", "log10_rate_constant_per_s": {"rev-vdW-DF2": [-1.7, 0.9, 2.7], "r²SCAN+rVV10": [-3.7, -0.7, 1.3], "optB88-vdW": [-1.5, 1.1, 2.9], "RPBE": [-1.4, 1.2, 3.0], "range": [2.3, 1.9, 1.7], "range_without_RPBE": [2.2, 1.8, 1.6]}}, "backward": {"rev-vdW-DF2_zero_point_change_to_the_top_eV": -0.04, "rev-vdW-DF2_prefactor_over_the_top_at_300_°C_per_s": "6.0e+12", "log10_rate_constant_per_s": {"rev-vdW-DF2": [8.6, 9.4, 9.9], "r²SCAN+rVV10": [8.0, 8.9, 9.5], "optB88-vdW": [9.4, 10.1, 10.5], "RPBE": [9.7, 10.3, 10.7], "range": [1.7, 1.4, 1.2], "range_without_RPBE": [1.4, 1.2, 1.0]}}}, "in_rev-vdW-DF2": {"apart": {"Hf(MeCp)(CH3)*": "Hf to 3 Hf and 2 Si; C to 1 Hf (×2); H to 1 Hf", "Hf(MeCp)*": "Hf to 4 Hf and 2 Si", "CH3*": "C to 2 Hf and 1 Si; H to 1 Hf (×2)"}, "along_the_path": {"before": {"eV_against_the_top_on_the_structures_mesh": -1.41, "parting_Hf1–C2_Å": 2.32, "bonded": "Hf to 3 Hf and 2 Si; C to 1 Hf (×2); H to 1 Hf"}, "top": {"eV_against_the_top_on_the_structures_mesh": 0.0, "parting_Hf1–C2_Å": 3.91, "bonded": "Hf to 4 Hf and 2 Si; C to 1 Hf (×2)"}, "after": {"eV_against_the_top_on_the_structures_mesh": -0.17, "parting_Hf1–C2_Å": 4.35, "bonded": "Hf to 4 Hf and 2 Si; C to 2 Hf; H to 1 Hf; C to 1 Hf"}}, "at_the_top": {"bonds_to_the_slab_Å": {"Hf1–Si(s)": [2.54, 2.81], "Hf1–Hf(s)": [3.13, 3.17, 3.27, 3.76], "C2–Hf(s)": [2.37], "C13–Hf(s)": [2.85]}, "own_bonds_Å": {"Hf1–C10": 2.51, "C6–C10": 1.5, "Hf1–C11": 2.5, "C10–C11": 1.42, "Hf1–C13": 2.44, "C11–C13": 1.44, "Hf1–C15": 2.48, "C13–C15": 1.43, "Hf1–C17": 2.48, "C10–C17": 1.44, "C15–C17": 1.42}, "bader_charge_e": -0.01, "bader_charges_e": {"Hf1": 1.16, "C2": -0.47, "C6": 0.04, "C10": -0.12, "C11": -0.15, "C13": -0.26, "C15": -0.15, "C17": -0.18}, "work_function_eV": {"clean": 4.4, "with_it": 3.7}, "d_band_centre_of_the_bonded_atoms_when_clean_eV": 1.42, "largest_move_of_a_slab_atom_Å": 0.38, "wavenumbers_cm-1": "127i 44 51 65 73 90 115 129 148 158 255 273 284 324 341 344 483 499 582 597 619 771 813 823 834 891 912 957 990 1016 1024 1038 1123 1202 1219 1330 1338 1359 1366 1369 1382 1432 1443 1473 2830 2893 2899 2936 2944 2992 3020 3113 3121 3137", "structure_Å": "Hf1 0.00 0.00 1.43; C2 2.49 -3.00 1.75; H3 1.75 -3.72 2.13; H4 2.59 -2.18 2.49; H5 3.46 -3.53 1.78; C6 -1.70 -1.20 4.31; H7 -2.56 -1.59 3.74; H8 -0.94 -2.00 4.37; H9 -2.04 -0.99 5.33; C10 -1.15 0.04 3.67; C11 -1.85 0.93 2.83; H12 -2.88 0.83 2.51; C13 -0.97 2.00 2.45; H14 -1.28 2.96 1.99; C15 0.27 1.78 3.13; H16 1.15 2.42 3.05; C17 0.17 0.57 3.85; H18 0.96 0.11 4.44; Si(s) -0.32 -0.12 -1.09; Hf(s) -2.98 -0.06 -0.86; Hf(s) 2.07 1.12 -0.83; Hf(s) 1.57 -2.17 -0.26; Hf(s) -0.85 2.41 -0.37; Si(s) -1.21 -2.17 0.12"}}, "run_times": ["a search for a fragment's poses with the learned potential PET-MAD (66 atoms): 1,089 s on 16 vCPUs (Intel Xeon).", "a search for a step's saddles with the learned potential PET-MAD (66 atoms): 669 s on 16 vCPUs (Intel Xeon).", "rev-vdW-DF2 search for a saddle and its ends in our DFT code, with the learned potential PET-MAD choosing the steps, 2 runs (66 atoms): 592 to 989 s each on 16 vCPUs (AMD EPYC).", "rev-vdW-DF2 relaxation of a slab in our DFT code (48 atoms): 69 s on 16 vCPUs (Intel Xeon).", "rev-vdW-DF2 single point on a slab in our DFT code, with a search for lower electronic states, 3 runs (48 to 66 atoms): 46 to 217 s each on 16 vCPUs (AMD EPYC).", "r²SCAN+rVV10 single point on a slab in our DFT code, with a search for lower electronic states, 2 runs (48 to 66 atoms): 94 to 179 s each on 16 vCPUs (AMD EPYC, Intel Xeon).", "optB88-vdW single point on a slab in our DFT code, with a search for lower electronic states, 2 runs (48 to 66 atoms): 55 to 62 s each on 16 vCPUs (AMD EPYC, Intel Xeon).", "RPBE single point on a slab in our DFT code, with a search for lower electronic states, 2 runs (48 to 66 atoms): 33 to 51 s each on 16 vCPUs (AMD EPYC).", "searches for saddles and their ends with a learned potential, and not DFT (66 atoms): 33 s on one shared H100.", "rev-vdW-DF2 force constants of an adsorbate by finite differences in our DFT code, 3 runs (66 atoms): 496 to 634 s each on 16 vCPUs (AMD EPYC, Intel Xeon)."]}